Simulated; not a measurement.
{"formula": "Tl2BiSbSe4", "space_group": "Imma", "property": "Mössbauer parameters", "of": {"nucleus": "121Sb"}, "method": {"name": "r²SCAN+rVV10", "program": "dft", "known_error": "In our tests its isomer shifts missed 16 measured ones by 0.5 mm/s on average, and its quadrupole couplings missed 83 measured ones of various elements, three of them Sb's, by 10% in the median."}, "notes": ["The parameters are for atoms at rest. Velocities are for the γ ray of 37.13 keV. The coupling is eQVzz, for the ground level's tabulated quadrupole moment Q of −543 mb (Stone, IAEA, INDC(NDS)-0833, 2021).", "The isomer shift is against InSb, from the density at the nucleus by a straight line that is fitted to the measured shifts of 16 sites. In our tests that line put InSb itself at +0.47 mm/s, and not at zero. How well it ranks similar crystals hasn't been tested.", "Spin–orbit coupling is left out, which can move the gradients at and beside Tl, Bi and Sb. In our tests it moved some heavy elements' by next to nothing, and Bi's in Bi₂Se₃ by over half."], "caution": "The crystal's structure or ground state is in some doubt; see the notes after the results.", "values": {"sites": {"Sb": {"isomer_shift_mm_per_s": -7.76, "quadrupole_coupling_mm_per_s": -1.07, "Vzz_1e21_V_per_m2": 2.43, "asymmetry": 0.07, "Vzz_axis": "at 50° to its shortest bond (to Se)"}}}, "structure": {"cell": {"a": 8.604, "b": 8.688, "c": 12.228}, "sites": [["Tl", "4a", 0, 0, 0], ["Tl", "4c", 0.25, 0.25, 0.25], ["Bi", "4b", 0, 0, 0.5], ["Sb", "4d", 0.25, 0.25, 0.75], ["Se", "8h", 0, 0.0227, 0.742], ["Se", "8i", 0.2337, 0.25, 0.5116]], "relaxed_in": "r²SCAN+rVV10", "starting_structure": "a calculated one from the Alexandria database"}, "ground_state": {"method": "r²SCAN+rVV10", "program": "dft", "energy_above_hull_meV_per_atom": 18, "magnetic_order": "none"}, "notes_on_the_results": {"notes": ["By Löwdin's projections, Sb's valence shell holds 1.94 s and 2.42 p electrons, of which the p orbital along the axis of Vzz holds 0.80 electrons, and the two across it 0.81 each on average. These counts move charge from anions to cations, so they compare only between sites with like neighbours, and to about 0.03 electron. In our tests an imbalance of under 0.2 electron followed the gradient poorly. In a few test crystals an s electron was worth about −19 mm/s of shift, and a p electron +1.", "The remaining notes are on the crystal's structure and ground state.", "The ground state's bands, in r²SCAN+rVV10, touch or overlap only slightly, and that functional can close a real gap."]}, "run_times": {"this_property": ["r²SCAN+rVV10 single point with electric field gradients, 2 runs (16 atoms): 10 s (192 k-points) and 27 s (432 k-points) on 16 vCPUs.", "r²SCAN+rVV10 single point (16 atoms, 192 k-points): 41 s on 16 vCPUs (Intel Xeon).", "Together these used 21 vCPU-minutes."]}}